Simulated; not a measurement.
{"formula": "SrMg2Au2Ge2", "space_group": "R-3m", "property": "optical response and colour of a metal", "method": {"name": "r²SCAN", "program": "dft", "known_error": "In our tests on 21 metals, its reflectance near 633 nm missed the measured one by 4 percentage points in the median, but by 19 to 28 in copper, TiN and AuAl₂, and in an earlier test by 38 in VN."}, "notes": ["The spectrum is that of independent particles, without local fields or spin–orbit coupling. The free electrons' damping isn't calculated, but taken as 0.1 eV. The transitions between bands are smeared by 0.1 eV, and their lifetimes, which would smooth peaks and dips, are left out.", "A reflectance is a flat surface's at normal incidence, and the colour is that of its mirror reflection in daylight. They and ε are means over polarisations. The film is free-standing and has that mean ε, and the sunlight is AM1.5G. The sphere is far smaller than the wavelength, and a value for a range is a mean over photon energy. The dip is the lowest clear local minimum from 390 to 750 nm, and its place is only rough.", "r²SCAN puts the filled d bands of Au too high, so any transitions from them begin too low, in a true metal by some tenths of an eV.", "The lowest plasmon is taken as the first energy at which ε₁ rises through zero with an ε₂ under 2, or under 5 if that zero is sharp. The strongest peak of energy loss can lie far higher. Over 8 eV ε₁ often grazes zero, so the plasmon can be many eV wide, and another zero could have counted. Its energy hasn't been tested against measurement."], "values": {"unscreened_plasma_energy_of_free_electrons_eV": 4.77, "least_unscreened_plasma_energy_over_polarisations_eV": 3.31, "polarisation_of_plasmon_and_onset": "across c", "lowest_plasmon_eV": 12.89, "interband_onset_eV": null, "reflectance_percent": {"450 nm": 36, "550 nm": 39, "633 nm": 39, "650 nm": 38}, "permittivity_at_633_nm": {"ε1": 2.8, "ε2": 10}, "dip_in_reflectance": {"wavelength_nm": 460, "reflectance_percent": 36}, "interband_ε2": {"0.5 eV": 14, "0.75 eV": 18, "1 eV": 17, "1.25 eV": 15, "1.5 eV": 12, "2 eV": 10, "3 eV": 9.9, "5 eV": 7.8}, "colour_CIELAB": {"L*": 69, "a*": 0, "b*": 3, "C*": 3}, "sunlight_absorbed_by_an_opaque_piece_percent": 51, "daylight_through_a_10_nm_film_percent": 39, "width_of_hyperbolic_range_eV": 0.0, "absorption_of_a_small_sphere_in_water_um2_per_um3": {"400 to 700 nm": 17, "700 to 1350 nm": 8.4}, "mean_interband_ε2_from_800_to_2500_nm": 16}, "structure": {"cell": {"a": 4.41, "c": 27.236}, "sites": [["Sr", "3a", 0, 0, 0], ["Mg", "6c", 0, 0, 0.1339], ["Au", "6c", 0, 0, 0.2375], ["Ge", "6c", 0, 0, 0.411]], "relaxed_in": "r²SCAN", "starting_structure": "a calculated one from the Alexandria database"}, "ground_state": {"method": "r²SCAN", "program": "dft", "energy_above_hull_meV_per_atom": 34, "magnetic_order": "none"}, "notes_on_the_results": {"notes": ["The free electrons' plasma energy is 4.77 eV (5.3 across c and 3.3 along c). The plasmon is given for light polarised across c, where the crystal conducts best. That polarisation's ε₁ first rises through zero at 1.86 eV, but with an ε₂ of 9.2 that is too damped to count as a plasmon. The lowest zero that is sharp, or has little loss, is the plasmon at 12.89 eV.", "Up to 8 eV, the mean ε₂ of the transitions between bands has local peaks of 18 at 0.8 eV and 13 at 3.6 eV. For light polarised across c, the ε₂ of the transitions between bands is already over 1 at 0.3 eV, the lowest energy that is looked at, so no onset is given. A clear window, in which it stays under 1 just above the plasmon, is looked for only where the plasmon lies under 5 eV.", "At 633 nm, depending on the polarisation, it reflects 40% across c and 37% along c, a contrast of 3 points.", "Between 0.5 and 5 eV, a small sphere of it in water absorbs with its most prominent peak at 1.78 eV, where its cross-section for each volume is 18 μm² per μm³ and ε is −2.4 + 8.9i for the polarisation that absorbs most. By 5 eV that cross-section has risen further, to 70. The sphere's plasmon needs ε₁ near −3.5 and a small ε₂.", "From 3.36 eV to 4.93 eV, ε₁ is negative for one polarisation and positive for another, and that is the widest of several such stretches. But to count as hyperbolic it has to be larger in size than ε₂ in both, and no such range is 0.05 eV wide. Within that stretch it comes nearest at 3.81 eV, where ε is −3.1 + 11i across c and 4.0 + 14i along c."]}, "run_times": {"this_property": ["r²SCAN single point with independent-particle optics (7 atoms, 400 k-points, 98 bands, k·p interpolation between the k-points): 61 s on 4 vCPUs (AMD EPYC)."]}}